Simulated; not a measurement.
{"formula": "Ba2Au6ZnSn", "space_group": "C2/m", "property": "Bader charges", "method": {"name": "r²SCAN, with Bader's analysis of the density", "program": "our DFT code", "known_error": "In our tests on over 100 crystals, our DFT code's and VASP's mean charges of an element differed by 0.01 e in the median, and by about 0.3 e at most, in perchlorates, where our DFT code's match a calculation with all the electrons."}, "notes": ["Sites are numbered by element in the order of the structure's list, and are given only where an element's atoms differ by 0.05 e or more.", "A Bader charge is not an oxidation state: in a salt it's usually smaller, and in an alloy it also counts how the atoms share the space.", "Our own script averages the atoms' charges, and gives any maximum of the density on a bond between two like atoms of a non-metal or metalloid to those atoms.", "Electrons between the atoms, as in an electride, count as an atom's unless the density has a maximum there.", "The values leave out spin–orbit coupling."], "values": {"mean_charges_e": {"Ba": 1.42, "Au": -0.65, "Zn": 0.49, "Sn": 0.54}, "charges_of_unlike_sites_e": {"Au1": -0.57, "Au2": -0.69}, "mean_basin_volumes_Å3": {"Ba": 28.4, "Au": 27.6, "Zn": 13.8, "Sn": 22.7}}, "structure": {"cell": {"a": 12.604, "b": 6.298, "c": 8.466, "beta": 129.57}, "sites": [["Ba", "4i", 0.2508, 0, 0.6984], ["Au", "4i", 0.2453, 0, 0.119], ["Au", "8j", 0.0275, 0.2388, 0.7819], ["Zn", "2a", 0, 0, 0], ["Sn", "2d", 0, 0.5, 0.5]], "relaxed_in": "r²SCAN", "starting_structure": "a calculated one from the Alexandria database"}, "ground_state": {"method": "r²SCAN", "program": "our DFT code", "energy_above_hull_meV_per_atom": 74, "magnetic_order": "none"}, "run_times": {"this_property": ["Our DFT code, r²SCAN single point with Bader charges (10 atoms, 360 k-points): 35 s on 16 vCPUs (Intel Xeon)."]}}